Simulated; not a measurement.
{"formula": "Pd2Zn6Al", "space_group": "C2/m", "property": "orbital make-up of the electronic states", "method": {"name": "r²SCAN, with Löwdin's projections of the states", "program": "our DFT code", "known_error": "In our tests on 61 crystals, our DFT code and VASP agreed within 0.05 eV on a centre and 1 point on a share nine times in ten, but another choice of orbitals often changes a share by 10 to 60% of itself, and typically moves a centre by 0.1 eV, or by 0.3 for an early metal's d and 0.7 for a metal's p."}, "notes": ["Our DFT code projects the states on free atoms' orbitals, made orthogonal by Löwdin's method, and our own script averages over energy, so counts and shares are approximate.", "A shell's centre is the mean energy of the middle 80% of its filled states, over all its element's atoms, and its marks are the means around their 10% and 90% points. Its count includes its share of the bonds, so a formally empty shell has one too.", "In our tests against measurement (in arXiv:1505.05245 and arXiv:2007.11150), r²SCAN put the d states of Zn and Cd 1.6 to 3.2 eV too high.", "Energies are from the Fermi level, and states are counted down to −12 eV, or −17 for Zn 3d and Al 3p. A shell may have gaps between its marks, so its centre is a mean and needn't be a level. Weight in a distant band can pull a mark far out, and the centre too.", "Densities of states are of both spins, and are converged to about 5%, except beside narrow peaks and in dips. Those at the Fermi level are averaged over about 0.1 eV, so beside a steep edge they take in its tail."], "caution": "Some of these results are doubtful; see the notes after them.", "structure": {"cell": {"a": 12.61, "b": 2.79, "c": 8.993, "beta": 124.32}, "sites": [["Pd", "4i", 0.3467, 0, 0.7176], ["Zn", "4i", 0.0437, 0, 0.7409], ["Zn", "4i", 0.2401, 0, 0.1111], ["Zn", "4i", 0.3762, 0, 0.4525], ["Al", "2a", 0, 0, 0]], "relaxed_in": "r²SCAN", "starting_structure": "a calculated one from the Alexandria database"}, "values": {"filled_shells": {"Pd 4d": {"electrons_per_atom": 9.5, "centre_eV": -3.57, "lower_mark_eV": -5.4, "upper_mark_eV": -2.0}, "Zn 3d": {"electrons_per_atom": 10.0, "centre_eV": -7.79, "lower_mark_eV": -8.4, "upper_mark_eV": -7.2}, "Al 3p": {"electrons_per_atom": 2.7, "centre_eV": -4.04, "lower_mark_eV": -8.1, "upper_mark_eV": -0.6}}, "states_at_the_fermi_level_per_eV_per_atom": 0.29, "mean_states_per_eV_per_atom_in_ranges_from_the_fermi_level": {"−1.5 to 0 eV": 0.3, "−0.3 to 0 eV": 0.26, "0 to 0.3 eV": 0.28, "0 to 1.5 eV": 0.22}, "shares_at_the_fermi_level_percent": {"Al 3p": 22, "Pd 4d": 17, "Zn 3d": 2, "the rest": 60}, "states_at_the_fermi_level_per_eV_per_atom_of_its_element": {"Pd 4d": 0.22, "Zn 3d": 0.007, "Al 3p": 0.56}}, "ground_state": {"method": "r²SCAN", "program": "our DFT code", "energy_above_hull_meV_per_atom": 112, "magnetic_order": "none"}, "notes_on_the_results": {"notes": ["Within 1.5 eV of the Fermi level the density of states, per eV and atom and averaged over about 0.1 eV, is highest (0.34) at −0.45 eV. Within 1.5 eV of the Fermi level it is lowest (0.18) at +0.95 eV.", "The rest of the states lies in shells that aren't named, such as most elements' outer s, or in no orbital, as between the atoms. At the Fermi level it is so large that the named shells are a poor description. Most metals' empty p shells aren't projected on, so their neighbours' counts and shares take in part of that weight."]}, "run_times": {"this_property": ["Our DFT code, r²SCAN single point with density of states (9 atoms, 13×13×13 k-mesh, 25×25×25 k-mesh for the density of states): 3.4 min on 16 vCPUs (AMD EPYC)."]}}